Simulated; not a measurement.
{"formula": "Zn2Ga3", "space_group": "P-3m1", "property": "plasma frequency and Fermi velocity", "method": {"name": "r²SCAN", "program": "The DFT code and BoltzTraP2 26.3.1", "known_error": "In our tests on 28 metals, its plasma frequencies missed the measured ones by 13% in the median and were mostly too high, most of all in the magnets Fe and FeSn, at 1.7 and 2.6 times the measured."}, "notes": ["BoltzTraP2 interpolated the bands from 696 irreducible k-points. The sums over the Fermi surface are at 300 K, without spin–orbit coupling. The plasma frequency is Drude's, unscreened. All electrons are taken to have one mean free path λ, which isn't calculated. Correlations that make electrons heavier are left out."], "values": {"plasma_frequency_eV": 9.64, "rms_fermi_velocity_1e5_m_per_s": 14.2, "resistivity_times_mean_free_path_1e-16_ohm_m2": 7.75, "lowest_plasma_frequency_eV": 8.92, "highest_plasma_frequency_eV": 10.93, "resistivity_times_mean_free_path_along_best_axis_1e-16_ohm_m2": 6.42, "resistivity_times_mean_free_path_along_worst_axis_1e-16_ohm_m2": 8.65}, "structure": {"cell": {"a": 4.131, "c": 6.014}, "sites": [["Zn", "2d", "1/3", "2/3", 0.1885], ["Ga", "1a", 0, 0, 0], ["Ga", "2d", "1/3", "2/3", 0.6307]], "relaxed_in": "r²SCAN", "starting_structure": "a calculated one from the Alexandria database"}, "ground_state": {"method": "r²SCAN", "program": "dft", "energy_above_hull_meV_per_atom": 120, "magnetic_order": "none"}, "notes_on_the_results": {"notes": ["The plasma frequency is 8.92 eV in the ab plane and 10.93 along c, with a root mean square of 9.64. On their own k-mesh, these sums have 0.31 states per eV and atom at the Fermi level.", "The resistivity times λ is 8.65 × 10⁻¹⁶ Ω m² in the ab plane and 6.42 along c, with a harmonic mean of 7.75.", "The remaining notes are on the crystal's structure and ground state.", "Another structure of this formula, one from Alexandria in space group C2/m, lies 19 meV per atom below the crystal."]}, "run_times": {"this_property": ["r²SCAN single point with band energies, 4 runs (5 atoms, 700 k-points): from 18 s (bands at 101 k-points) to 23 s (bands at 320 k-points) on 4 vCPUs (Intel Xeon), summing to 85 s.", "r²SCAN single point with band energies (5 atoms, 700 k-points, bands at 696 k-points): 5 s on 16 vCPUs (AMD EPYC).", "BoltzTraP2, band interpolation and Boltzmann transport, 3 runs (5 atoms, 6 bands): from 15 s (101 irreducible k-points) to 18 s (260 irreducible k-points) on 4 vCPUs (AMD EPYC), summing to 49 s.", "Together these used 10 vCPU-minutes."]}}